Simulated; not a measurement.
{"step": "Ni(Cp)* → Ni(cyclo[CCHCHCHCH])* + H*", "abbreviations": {"Cp": "cyclopentadienyl, C5H5"}, "face": "NiSi(010)", "about": "Part of a network of reactions for the thermal atomic layer deposition of NiSi on itself. The slab was cut from the crystal at rev-vdW-DF2's lattice (a = 5.156, b = 3.364, c = 5.600 Å), and is 6.7 Å thick, with its lowest 40% of atoms held and Ni and Si outermost. In rev-vdW-DF2 its surface energy is 16% above that of the lowest face that was tried, (111), at chemical potentials midway between those of the film's equilibria with its two neighbouring solids. In rev-vdW-DF2's tests of this slab with Cl, CO and an adatom, a finer k-mesh than the energies' moved an energy of adsorption by up to 0.01 eV (0.9%), a wider cell (where the site was the same) by 0.05 eV (3.9%), and more held layers by 0.03 eV (2.3%), where the percentages are of those energies' mean size. Large adsorbates in the wide cell also shift the top atoms sideways, by up to 0.5 Å, which those tests don't cover. ", "method": "Plane-wave PAW DFT in our DFT code. rev-vdW-DF2 made the structures and vibrations, from starts that learned potentials proposed, and r²SCAN+rVV10, optB88-vdW and RPBE are single points on those structures. optB88-vdW is close kin to rev-vdW-DF2, so their agreement shows little, and RPBE has no dispersion, so it binds large fragments too weakly. A star marks what is adsorbed. Each fragment is alone in its cell on a clean face, where a film that grows is crowded and rough. Energies are electronic, with no zero-point energy unless they say so. The slab is Ni40Si40, with its lowest 32 atoms held, in a cell of 1.16 nm² by 25 Å, with a dipole correction. Its k-mesh is 2×2 shifted for structures and 3×3 shifted for energies, which are extrapolated from a Gaussian smearing of 0.2 eV. Each energy had a search for lower electronic states. rev-vdW-DF2's also tested for a magnet, and the other methods have spin only where it found one. Wavenumbers are with the slab held still, so by the reduced mass the stretch of a bond to one of its atoms is too low, by up to about half where that atom is much the lighter. Reactants and products are each at their lowest found, and apart, from runs that aren't among those timed here. Atoms count as bonded within 1.22 times the sum of their covalent radii plus 0.1 Å, and hollows of different stacking aren't told apart.", "search": "The learned potential PET-MAD began 18 scans and 40 guesses with the bonds half made, and refined the lowest, which it also tried at 24 other places. Another learned potential climbed from 32 copies of the lowest tops. DFT tried 3 of the lowest paths, and a lower one may exist. Moves between sites and conformers are taken to be faster than the step. One calculator jumped between all these structures, which is the likely cause of any warning on its trajectory's energy.", "known_errors": ["Against 15 barriers of small molecules on Ru, Rh, Ir and NiAl, derived from measurements (three are those of functionals that match molecular beams, one of them RPBE), the mean absolute error was 0.41 eV (46% of the mean size) in rev-vdW-DF2, 0.50 (55%) in r²SCAN+rVV10, 0.35 (39%) in optB88-vdW and 0.16 (18%) in RPBE. On average rev-vdW-DF2 put the 7 from the gas 0.56 eV (77%) too low, the 5 splittings on the surface 0.29 eV (31%) too low and the 3 recombinations 0.28 eV (22%) too high. In rev-vdW-DF2, 29 differences between them of over 0.2 eV (0.87 on average) were 58% off, and 86% had the right sign. So rev-vdW-DF2 missed our pass mark (0.2 eV and 25%, with differences under 50% off and 85% right in sign). RPBE met it. Trends between faces are barely tested. No measured case had a halogen, a precursor or a large ligand, or was on Mo or a silicide.", "In all 26 whole reactions that were checked against tabulated enthalpies (of metal halides, carbonyls and RuO₄), all four methods put the way from the gaseous precursor to the film too far uphill, by a mean 1.6 to 1.9 eV a molecule (47% to 57% of the mean size). Their spread doesn't show this error, and how it's shared among the steps is unknown.", "A random 162 steps were searched again on PET-MAD alone, about three times as hard and from another seed. In rev-vdW-DF2 its top was over 0.1 eV lower (about 14% of a typical barrier) in 24, and that much higher in 11. Only 10 of the lower ones were converged saddles that lead to the products, and those were at most 0.5 eV lower.", "As a test of the program alone, VASP made r²SCAN+rVV10 single points on the same structures for 1099 steps of smaller fragments without spin. Its barriers differed from our DFT code's by a mean 0.004 eV (0.6% of their mean size), and by at most 0.03."], "outcome": "The top is a saddle that was converged on DFT's forces, with a negative curvature along its mode. DFT relaxations from its two sides gave the structures before and after it. Those could stop at 0.05 eV/Å, so either may be a shelf and no true minimum.", "top_above_the_reactants_eV": {"rev-vdW-DF2": 1.39, "r²SCAN+rVV10": 1.43, "optB88-vdW": 1.4, "RPBE": 1.37, "range": "0.06 eV, 4% of their mean size (0.04 eV without RPBE)"}, "reaction_energy_eV": {"rev-vdW-DF2": 0.23, "r²SCAN+rVV10": 0.13, "optB88-vdW": 0.13, "RPBE": 0.12, "range": "0.11 eV, 72% of their mean size (0.10 eV without RPBE)", "signs": "agree"}, "rates": {"about": "By transition-state theory, at kT/h over the highest in free energy of the top and the two sides, with no tunnelling, diffusion or count of equivalent paths. Where two fragments meet, a constant is per site, and is to be multiplied by both coverages. The adsorbate's atoms vibrate harmonically on a rigid slab, with imaginary modes and those under 50 cm⁻¹ raised to that, which understates the entropy of what is loosely bound.", "°C": [200, 300, 400], "forward": {"rev-vdW-DF2_zero_point_change_to_the_top_eV": -0.16, "rev-vdW-DF2_prefactor_over_the_top_at_300_°C_per_s": "1.6e+13", "log10_rate_constant_per_s": {"rev-vdW-DF2": [-0.1, 2.3, 4.0], "r²SCAN+rVV10": [-0.4, 2.0, 3.7], "optB88-vdW": [-0.1, 2.3, 4.0], "RPBE": [0.2, 2.5, 4.2], "range": [0.6, 0.5, 0.5], "range_without_RPBE": [0.3, 0.3, 0.3]}}, "backward": {"rev-vdW-DF2_zero_point_change_to_the_top_eV": -0.06, "rev-vdW-DF2_prefactor_over_the_top_at_300_°C_per_s": "9.0e+12", "log10_rate_constant_per_s": {"rev-vdW-DF2": [1.1, 3.2, 4.7], "r²SCAN+rVV10": [-0.3, 2.0, 3.7], "optB88-vdW": [0.0, 2.3, 3.9], "RPBE": [0.2, 2.5, 4.1], "range": [1.4, 1.2, 1.0], "range_without_RPBE": [1.4, 1.2, 1.0]}}}, "in_rev-vdW-DF2": {"apart": {"Ni(Cp)*": "Ni to 3 Ni and 3 Si; C to 1 Ni (×2); C to 1 Si", "Ni(cyclo[CCHCHCHCH])*": "Ni to 4 Ni and 3 Si; C to 1 Si (×2)", "H*": "H to 1 Si"}, "along_the_path": {"before": {"eV_against_the_top_on_the_structures_mesh": -1.2, "parting_C4–H5_Å": 1.09, "bonded": "Ni to 4 Ni and 3 Si; C to 1 Si"}, "top": {"eV_against_the_top_on_the_structures_mesh": 0.0, "parting_C4–H5_Å": 1.75, "bonded": "Ni to 4 Ni and 3 Si; C to 1 Si; C to 1 Ni; H to 1 Ni"}, "after": {"eV_against_the_top_on_the_structures_mesh": -0.39, "parting_C4–H5_Å": 2.49, "bonded": "Ni to 4 Ni and 3 Si; C to 1 Si; C to 1 Ni; H to 2 Ni"}}, "at_the_top": {"bonds_to_the_slab_Å": {"Ni1–Si(s)": [2.22, 2.24, 2.33], "Ni1–Ni(s)": [2.44, 2.6, 2.61, 2.72], "C2–Si(s)": [1.94], "C4–Ni(s)": [1.94], "H5–Ni(s)": [1.5]}, "own_bonds_Å": {"Ni1–C4": 2.14, "C2–C4": 1.52, "Ni1–C6": 2.15, "C4–C6": 1.42, "C6–C8": 1.47, "C2–C10": 1.48, "C8–C10": 1.36}, "bader_charge_e": -1.02, "bader_charges_e": {"Ni1": -0.15, "C2": -0.58, "C4": -0.27, "C6": -0.11, "C8": -0.04, "C10": -0.05}, "work_function_eV": {"clean": 5.01, "with_it": 4.54}, "d_band_centre_of_the_bonded_atoms_when_clean_eV": -2.02, "largest_move_of_a_slab_atom_Å": 0.63, "wavenumbers_cm-1": "840i 93 117 175 181 210 227 251 303 368 528 555 633 724 763 790 800 887 899 936 987 1013 1077 1147 1185 1311 1322 1496 1834 2948 3098 3110 3123", "structure_Å": "Ni1 0.00 0.00 0.48; C2 -0.05 -2.71 1.92; H3 0.50 -3.56 2.36; C4 0.79 -1.44 1.84; H5 2.35 -2.19 1.56; C6 0.10 -0.44 2.57; H7 0.52 0.50 2.91; C8 -1.14 -1.03 3.08; H9 -1.87 -0.47 3.67; C10 -1.26 -2.32 2.68; H11 -2.07 -3.00 2.92; Si(s) 1.11 0.08 -1.57; Ni(s) -0.62 -1.44 -1.60; Ni(s) -1.19 1.14 -1.56; Si(s) 0.22 2.18 0.02; Si(s) -2.12 -0.45 -0.02; Ni(s) 2.03 -1.36 0.36; Ni(s) 2.37 1.21 -0.09; Si(s) 0.17 -2.96 0.01"}}, "run_times": ["a search for a fragment's poses with the learned potential PET-MAD (91 atoms): 571 s on 16 vCPUs (AMD EPYC).", "a search for a step's saddles with the learned potential PET-MAD (91 atoms): 1,057 s on 16 vCPUs (Intel Xeon).", "rev-vdW-DF2 search for a saddle and its ends in our DFT code, with the learned potential PET-MAD choosing the steps (91 atoms): 580 s on 16 vCPUs (AMD EPYC).", "rev-vdW-DF2 relaxation of a slab in our DFT code (80 atoms): 40 s on 16 vCPUs (Intel Xeon).", "rev-vdW-DF2 single point on a slab in our DFT code, with a search for lower electronic states, 3 runs (80 to 91 atoms): 38 to 545 s each on 16 vCPUs (AMD EPYC, Intel Xeon).", "r²SCAN+rVV10 single point on a slab in our DFT code, with a search for lower electronic states, 2 runs (80 to 91 atoms): 416 to 477 s each on 16 vCPUs (Intel Xeon).", "optB88-vdW single point on a slab in our DFT code, with a search for lower electronic states, 2 runs (80 to 91 atoms): 35 to 65 s each on 16 vCPUs (AMD EPYC).", "RPBE single point on a slab in our DFT code, with a search for lower electronic states, 2 runs (80 to 91 atoms): 28 to 43 s each on 16 vCPUs (AMD EPYC).", "searches for saddles and their ends with a learned potential, and not DFT (91 atoms): 22 s on one shared H100.", "rev-vdW-DF2 force constants of an adsorbate by finite differences in our DFT code, 2 runs (91 atoms): 549 to 607 s each on 16 vCPUs (AMD EPYC)."]}